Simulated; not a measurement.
{"step": "O–H → bare O + H on a nearby anion", "site": "a dangling bond on O, backed by three Hf", "place": "1.8 Å into the amorphous HfO₂ from interface 1, monolayer MoS₂ under amorphous HfO₂", "stack": "amorphous HfO₂ on monolayer MoS₂", "series": ["the step X–H → bare X + H on a nearby anion (X is the site's own atom), at the dangling bonds in a stack of amorphous HfO₂ on monolayer MoS₂", "X–H → bare X + H on a nearby anion (X is the site's own atom), at the dangling bond that H191 leaves in a stack of amorphous HfO₂ on monolayer MoS₂, and in stacks of the same bonding, by the sheet's metal"], "model": "The clean cell has 198 atoms and is 12.7 × 11.0 Å in the plane. It repeats 6 Å of monolayer MoS₂ and 13 Å of amorphous HfO₂, with no vacuum. The periodic stack alternates unstrained monolayer MoS₂ with amorphous HfO₂, whose outermost O atoms are 11 Å apart, across van der Waals gaps. One S atom has a weak bond of 2.9 Å to an exposed Hf. The oxide's faces have 2.9 hydroxyl groups per nm². The oxide was melted and quenched alone, between flat walls, on the learned potential NEP89, and then annealed on the learned potential PET-MAD, while a restraint kept the film from polarising along the normal. This one was chosen from 8 that r²SCAN+rVV10 relaxed, by their energies, gaps, built-in fields and odd coordinations. r²SCAN+rVV10 aged it by keeping whichever of 252 local disturbances lowered it without ordering the glass further, and relaxed its atoms and its period. It is one model of many possible local structures.", "method": "Plane-wave PAW DFT in our DFT code, with waves that fade out about a cutoff of 510 eV and end at 561, the one k-point (¼, ¼, ¼) and 0.01 eV of Gaussian smearing. A model of springs sketched routes for this step, with its possible partners and the sides from which they meet. A learned potential followed those, and proposed 4 routes. The meta-GGA r²SCAN took a single point at each one's top, and relaxed the ends of the lowest 2, with all atoms free in a fixed lattice. It ran a climbing-image nudged elastic band of five inner images on 1 of them. The screened hybrid HSE06 then relaxed that route's ends and band again. The values in the double range-separated hybrid HISS are single points on HSE06's structures. The values in the GGA RPBE are single points on r²SCAN's structures. In this stack r²SCAN has rVV10 and HSE06 has D3(BJ), and the others have no dispersion. The periodic images of each stage's fitted dipole are removed by this study's own model of layered dielectrics. In the model that corrects for periodic images, the sheet has its bulk crystal's permittivities over one layer's spacing, and a further 0.6 Å of vacuum, with smoothed edges, parts it from the insulator on each side. That width was fitted to the far atoms' potentials in 58 charged states of such stacks with glasses, and in five with h-BN. Every functional's start, top and end were solved with a search for lower electronic states. This is one step at one site of one model, and another mechanism can be lower. The energies have no vibrations, tunnelling or temperature.", "known_errors": "Against 10 measured activation energies of H₂'s reaction with dangling bonds and of the H's loss, with zero-point terms, HSE06 was 0.35 eV off on average (16% of their size). That missed our marks, but beat predicting no change between like cases. The others' mean misses were: HISS 0.36 eV (17%), r²SCAN 0.39 eV (18%). At the Si and Ge of a channel, its barriers counted from H₂ in the gas were on average 0.33 eV too low (21%), and its energies to free an H atom 0.48 eV too high (18%). Some of the measured barriers count from H₂ dissolved in the oxide, which could move that first error by 0.1 eV (6%) either way. Those are all in Si, SiGe, SiC or SiO₂, and no other material's, passivant's or step's energy was checked. In 162 cases drawn at random, a wider search from another seed found a top over 0.1 eV lower in r²SCAN for 11, by up to 1.05 eV (65% of its barrier). In 124 cases, VASP's r²SCAN barrier on the same structures differed by 0.01 eV on average (0.9%).", "conventions": "The reaction energy is the end's less the start's. Each is this route's own local minimum, with the reactants or the products side by side, and their lowest form can lie well under it. Atoms keep their numbers in the clean stack, but for added ones and the site's own H, which follow those, and z runs across the layers. Each near atom is given in one periodic image, so a bond may cross the cell's edge. An IAO charge is an atom's charge in our DFT code's intrinsic atomic orbitals.", "bonds_in_HSE06": {"broken": ["O155–H199"], "formed": ["O99–H199"]}, "barrier_eV": {"HSE06": 0.68, "HISS": 0.71, "r²SCAN": 0.69, "RPBE": 0.77}, "reverse_barrier_eV": {"HSE06": 1.1, "HISS": 1.19, "r²SCAN": 1.12, "RPBE": 1.17}, "reaction_energy_eV": {"HSE06": -0.42, "HISS": -0.48, "r²SCAN": -0.43, "RPBE": -0.4}, "agreement_of_the_functionals": {"spread_of_the_barrier": "0.09 eV, or 13% of HSE06's barrier", "all_give_the_reaction_energy_one_sign": true}, "paths": {"HSE06": {"distance_along_it_angstrom": [0.0, 0.89, 1.85, 2.78, 3.43, 4.06, 4.57], "uncorrected_energy_eV": [0.0, 0.02, 0.16, 0.68, 0.0, -0.35, -0.42], "lengths_angstrom": {"O99–H199": [2.82, 2.73, 2.11, 1.23, 0.97, 0.99, 1.0], "O155–H199": [0.97, 0.97, 0.97, 1.23, 2.03, 2.58, 2.72]}}, "r²SCAN": {"distance_along_it_angstrom": [0.0, 0.89, 1.84, 2.8, 3.46, 4.18, 4.9], "uncorrected_energy_eV": [0.0, 0.02, 0.17, 0.69, 0.03, -0.35, -0.43], "lengths_angstrom": {"O99–H199": [2.8, 2.7, 2.15, 1.24, 0.98, 0.99, 1.0], "O155–H199": [0.97, 0.97, 0.98, 1.24, 2.04, 2.62, 2.72]}}}, "hydrogen's_vibrations_in_r²SCAN": {"moving_atoms_with_all_others_held": ["H199"], "harmonic_modes_per_cm": {"start": [696, 806, 3531], "top": ["1190i", 1109, 1669], "end": [797, 1199, 2887]}, "zero_point_energy_to_add_eV": {"barrier": {"H": -0.14, "D": -0.099}, "reverse_barrier": {"H": -0.131, "D": -0.092}, "reaction_energy": {"H": -0.009, "D": -0.007}}}, "rates": {"about": "Estimates as (kT/h) exp(−barrier/kT), with any zero-point term above, and with no entropy or tunnelling. They are for atoms that already lie as at that end, so the supply of a reactant isn't in them. A barrier under 0.15 eV has none, nor has a path with no top between its ends, or an end that is held or that lies over a dip. The isotope ratio is from the harmonic partition functions of the modes above. An error of 0.1 eV is a factor of 18 at 125 °C, and of 6 at 400 °C.", "forward at 125 °C": {"log10_per_second": {"HSE06": 6.1, "HISS": 5.7, "r²SCAN": 6.0, "RPBE": 4.9}, "spread_in_decades": 1.2, "rate_over_that_with_D_for_every_moving_H": 3.7}, "forward at 400 °C": {"log10_per_second": {"HSE06": 9.1, "HISS": 8.9, "r²SCAN": 9.0, "RPBE": 8.4}, "spread_in_decades": 0.7, "rate_over_that_with_D_for_every_moving_H": 2.4}, "reverse at 125 °C": {"log10_per_second": {"HSE06": 0.7, "HISS": -0.5, "r²SCAN": 0.4, "RPBE": -0.2}, "spread_in_decades": 1.2, "rate_over_that_with_D_for_every_moving_H": 3.2}, "reverse at 400 °C": {"log10_per_second": {"HSE06": 5.9, "HISS": 5.2, "r²SCAN": 5.7, "RPBE": 5.4}, "spread_in_decades": 0.7, "rate_over_that_with_D_for_every_moving_H": 2.1}}, "electrons_in_HSE06": {"gap of monolayer MoS₂, eV": 2.12, "start": {"iao_charges": {"H199": 0.37, "O155": -0.85, "O99": -0.75}}, "top": {"iao_charges": {"H199": 0.38, "O155": -0.86, "O99": -0.79}}, "end": {"iao_charges": {"H199": 0.36, "O155": -0.88, "O99": -0.79}}}, "ends_in_HSE06": {"start": [{"atom": "H199", "bonds_angstrom": {"O155": 0.967}}, {"atom": "O155", "bonds_angstrom": {"H199": 0.967, "Hf59": 2.421, "Hf70": 2.425, "Hf53": 2.499}, "bond_angles_degrees": [95.9, 97.7, 103.9, 110.1, 111.1, 132.7]}, {"atom": "O99", "bonds_angstrom": {"Hf74": 1.97, "Hf59": 1.978}, "bond_angles_degrees": [133.4]}], "end": [{"atom": "H199", "bonds_angstrom": {"O99": 0.997}}, {"atom": "O155", "bonds_angstrom": {"Hf59": 2.128, "Hf70": 2.166, "Hf53": 2.339}, "bond_angles_degrees": [99.3, 116.2, 133.7]}, {"atom": "O99", "bonds_angstrom": {"H199": 0.997, "Hf74": 2.132, "Hf59": 2.179}, "bond_angles_degrees": [101.2, 102.2, 128.9]}]}, "near_atoms_in_HSE06_angstrom": {"start": {"H199": [-1.42, -0.49, -0.66], "O99": [0.56, 1.12, 0.53], "O155": [-1.49, -1.08, 0.1], "Hf59": [-0.83, 0.51, 1.8], "O128": [1.62, -1.32, -0.47], "Hf70": [0.28, -2.7, -0.26], "O132": [0.66, -0.7, 2.78], "Hf74": [2.34, 1.93, 0.76], "O167": [-1.35, 2.53, 1.63], "S33": [-1.22, 0.24, -3.19], "O143": [2.79, 0.36, 2.07], "O120": [-2.96, 0.48, 1.76], "Hf75": [3.28, -1.03, 0.53], "O126": [0.02, -3.18, 1.64], "H193": [0.83, 3.54, -0.85], "O113": [-0.18, 1.45, 3.57], "O139": [3.84, 0.87, -0.19], "O162": [1.7, 3.63, -0.45], "O180": [-1.89, -1.26, 3.23], "O144": [1.76, 2.65, 2.65], "O137": [-1.3, -4.1, -0.45], "Hf53": [-3.86, -1.3, 0.86], "O157": [-2.95, -3.22, 1.45]}, "top, those over 0.1 Å from the start": {"H199": [0.0, 0.0, 0.0], "O99": [0.55, 1.01, 0.44], "O155": [-0.82, -0.9, 0.19], "Hf59": [-0.93, 0.38, 1.87], "O128": [1.78, -1.41, -0.56], "O167": [-1.39, 2.41, 1.65], "S33": [-1.18, 0.36, -3.19], "O120": [-3.0, 0.3, 1.74], "H193": [0.86, 3.48, -0.92], "Hf53": [-4.07, -1.37, 0.91]}, "end, those over 0.1 Å from the start": {"H199": [0.85, 0.22, -0.09], "O99": [0.57, 1.07, 0.35], "O155": [-1.46, -1.13, 0.36], "Hf59": [-0.94, 0.37, 1.76], "O128": [1.53, -1.21, -0.36], "Hf70": [0.09, -2.56, -0.14], "Hf74": [2.46, 1.97, 0.74], "O167": [-1.3, 2.45, 1.57], "S33": [-1.19, 0.37, -3.18], "Hf53": [-3.74, -1.34, 0.86]}}, "run_times": ["r²SCAN relaxation in our DFT code (198 atoms): 98 s on 16 vCPUs (AMD EPYC).", "r²SCAN single point with a search for lower states in our DFT code, 4 runs (198 atoms): 454 to 944 s each on 16 vCPUs (AMD EPYC, Intel Xeon).", "sketches of the reaction's routes from a model of springs: 4 s on 2 vCPUs (AMD EPYC).", "searches for saddles and their ends with a learned potential, and not DFT (198 atoms): 7 s on one shared H100.", "r²SCAN single point in our DFT code, 4 runs (198 atoms): 56 to 92 s each on 16 vCPUs (AMD EPYC, Intel Xeon).", "r²SCAN relaxation of a reaction's end in our DFT code, 4 runs (198 atoms): 132 to 636 s each on 16 vCPUs (AMD EPYC, Intel Xeon).", "r²SCAN elastic band in our DFT code (198 atoms): 1,195 s on 16 vCPUs (AMD EPYC).", "HSE06 relaxation in our DFT code (198 atoms): 648 s on 16 vCPUs (AMD EPYC).", "HSE06 single point with a search for lower states in our DFT code (198 atoms): 58 s on one H200.", "HSE06 relaxation of a reaction's end in our DFT code, 2 runs (198 atoms): 567 to 724 s each on 16 vCPUs (AMD EPYC, Intel Xeon 6975P-C).", "HSE06 elastic band in our DFT code (198 atoms): 7,385 s on 32 vCPUs (Intel Xeon).", "HSE06 single point with a search for lower states in our DFT code, 3 runs (198 atoms): 1,314 to 1,618 s each on 32 vCPUs (AMD EPYC, Intel Xeon).", "HISS single point with a search for lower states in our DFT code, 3 runs (198 atoms): 1,574 to 2,784 s each on 32 vCPUs (AMD EPYC, Intel Xeon).", "HISS single point with a search for lower states in our DFT code (198 atoms): 92 s on one H100.", "RPBE single point with a search for lower states in our DFT code, 4 runs (198 atoms): 131 to 264 s each on 16 vCPUs (AMD EPYC, Intel Xeon).", "r²SCAN displacements of hydrogen in our DFT code, 3 runs (198 atoms): 396 to 914 s each on 16 vCPUs (AMD EPYC 9755, Intel Xeon)."]}